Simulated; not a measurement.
{"series": "Si in place of Al at the grain boundaries of NiAl (CsCl type)", "what_changes": "the boundary", "about": "These values are gathered from the members' own records, and the series may have further members that aren't given here. A pair of members is compared in the methods that have both. The methods disagree on it if two put it in opposite orders, each by more than any stated margin, and it's otherwise too close to tell if one is within that margin. Signs are counted likewise. A percentage is null where the mean size is within the margin. Agreement between methods doesn't show that they're right.", "quantities": [{"quantity": "segregation energy, in eV: the guest's lowest form at the boundary less its lowest in the bulk, so negative where it's bound", "methods_and_checks": ["r²SCAN relaxations, from a learned potential's search, with the other methods as single points on those structures, scaled to their own lattices. They're at 0 K, with one guest in a small periodic cell. A guest is kept to its named sort of site, in the bulk too, though it may prefer another. In our tests on 6 cases in conducting compounds, twice the area moved the lowest segregation energy by 0.03 eV on average (3% of the mean size, and at most 0.05 eV), and the change in the work of separation by 0.02 eV on average (2% of the mean size, and at most 0.03 eV). Harder searches on other potentials found a form over 0.05 eV lower, in the bulk or at the boundary, in 1 of 20 random cases, and on the faces in 1 of 20. The wider cells were of NiAl, RuAl and TiN, the searches were in those, ZrN and TaN, and neither had a silicide or an antisite. Too few measurements could be compared to pass or fail our segregation energies in conducting compounds. Against the only one, a loosely measured free energy in NiAl, r²SCAN bound the guest too strongly, by 438% of the measured size."], "members": [{"member": "Σ3 (112)[1-10] symmetric tilt boundary", "r²SCAN": -0.09, "PBEsol": -0.09, "RPBE": -0.11}, {"member": "Σ3 (111)[1-10] symmetric tilt boundary", "r²SCAN": -0.17, "PBEsol": -0.15, "RPBE": -0.16}, {"member": "Σ7 (321)[-111] symmetric tilt boundary", "r²SCAN": -0.53, "PBEsol": -0.49, "RPBE": -0.48}, {"member": "Σ5 (210)[001] symmetric tilt boundary", "r²SCAN": -0.28, "PBEsol": -0.24, "RPBE": -0.24}, {"member": "Σ9 (221)[1-10] symmetric tilt boundary", "r²SCAN": -0.42, "PBEsol": -0.38, "RPBE": -0.4}, {"member": "Σ5 (310)[001] symmetric tilt boundary", "r²SCAN": -0.26, "PBEsol": -0.23, "RPBE": -0.25}], "agreement": {"margin": 0.05, "all methods": {"on_each_member's_sign": {"agree": 6, "disagree": 0}, "on_each_pair's_order": {"agree": 13, "disagree": 0, "too_close_to_tell": 2}}, "PBEsol against r²SCAN": {"on_each_member's_sign": {"agree": 6, "disagree": 0}, "on_each_pair's_order": {"agree": 14, "disagree": 0, "too_close_to_tell": 1}, "mean_difference": 0.0283, "mean_absolute_difference_as_percent_of_the_mean_size": 9.7, "mean_absolute_difference_in_changes_between_members_as_percent_of_their_mean_size": 9.1}, "RPBE against r²SCAN": {"on_each_member's_sign": {"agree": 6, "disagree": 0}, "on_each_pair's_order": {"agree": 13, "disagree": 0, "too_close_to_tell": 2}, "mean_difference": 0.0183, "mean_absolute_difference_as_percent_of_the_mean_size": 8.6, "mean_absolute_difference_in_changes_between_members_as_percent_of_their_mean_size": 15.2}}}, {"quantity": "change in the ideal work of separation, in eV for each guest, when the boundary is parted into two free faces, with the guest in its lowest form on or just under either face", "methods_and_checks": ["r²SCAN relaxations, from a learned potential's search, with the other methods as single points on those structures, scaled to their own lattices. They're at 0 K, with one guest in a small periodic cell. A guest is kept to its named sort of site, in the bulk too, though it may prefer another. In our tests on 6 cases in conducting compounds, twice the area moved the lowest segregation energy by 0.03 eV on average (3% of the mean size, and at most 0.05 eV), and the change in the work of separation by 0.02 eV on average (2% of the mean size, and at most 0.03 eV). Harder searches on other potentials found a form over 0.05 eV lower, in the bulk or at the boundary, in 1 of 20 random cases, and on the faces in 1 of 20. The wider cells were of NiAl, RuAl and TiN, the searches were in those, ZrN and TaN, and neither had a silicide or an antisite. Too few measurements could be compared to pass or fail our changes to cohesion in conducting compounds. r²SCAN had the right sign for 0 of 2 guests that mechanical tests find to strengthen NiAl's boundaries, or for 2 of 2 with the guest left where the cut finds it. No other compound was checked."], "members": [{"member": "Σ3 (112)[1-10] symmetric tilt boundary", "r²SCAN": -0.36, "PBEsol": -0.25, "RPBE": -0.35}, {"member": "Σ3 (111)[1-10] symmetric tilt boundary", "note": "So its faces are metastable, and the value of a guest that disturbs them is unsure by up to about 0.7 eV.", "r²SCAN": -0.6, "PBEsol": -0.53, "RPBE": -0.54}, {"member": "Σ7 (321)[-111] symmetric tilt boundary", "r²SCAN": 0.04, "PBEsol": 0.1, "RPBE": -0.02}, {"member": "Σ5 (210)[001] symmetric tilt boundary", "note": "In r²SCAN, on the faces, the cell without the guest is magnetic, which may be an artefact.", "r²SCAN": -0.13, "PBEsol": -0.15, "RPBE": -0.12}, {"member": "Σ9 (221)[1-10] symmetric tilt boundary", "r²SCAN": -0.46, "PBEsol": -0.36, "RPBE": -0.31}, {"member": "Σ5 (310)[001] symmetric tilt boundary", "note": "In r²SCAN, on the faces, the cell without the guest is magnetic, which may be an artefact.", "r²SCAN": -0.27, "PBEsol": -0.26, "RPBE": -0.27}], "agreement": {"margin": 0.05, "all methods": {"on_each_member's_sign": {"agree": 5, "disagree": 0, "too_close_to_tell": 1}, "on_each_pair's_order": {"agree": 12, "disagree": 0, "too_close_to_tell": 3}}, "PBEsol against r²SCAN": {"on_each_member's_sign": {"agree": 5, "disagree": 0, "too_close_to_tell": 1}, "on_each_pair's_order": {"agree": 14, "disagree": 0, "too_close_to_tell": 1}, "mean_difference": 0.055, "mean_absolute_difference_as_percent_of_the_mean_size": 19.9, "mean_absolute_difference_in_changes_between_members_as_percent_of_their_mean_size": 21.7}, "RPBE against r²SCAN": {"on_each_member's_sign": {"agree": 5, "disagree": 0, "too_close_to_tell": 1}, "on_each_pair's_order": {"agree": 13, "disagree": 0, "too_close_to_tell": 2}, "mean_difference": 0.0283, "mean_absolute_difference_as_percent_of_the_mean_size": 15.6, "mean_absolute_difference_in_changes_between_members_as_percent_of_their_mean_size": 28.7}}}]}